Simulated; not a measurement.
{"material": "amorphous Sc₀.₆B₀.₄O₁.₅ on GaN", "family": "amorphous insulators on GaN and silicon carbide", "design": {"channel": "GaN", "host": "Sc", "guest": "B", "share": 0.4, "nitrogen": 0}, "what": "one periodic stack of amorphous Sc₀.₆B₀.₄O₁.₅ and GaN(0001), with two interfaces", "formula": "Ga120Sc30B20H18N120O84", "method": "Quenched from the melt with the learned potential PET-MAD, and partly relaxed in r²SCAN with the channel's inner planes held. The barriers use this stack's line-up, HSE06 edges for the channel, and dielectric-dependent PBE0 edges for the vibrating glass. The channel is two mirrored halves, whose backs are capped with hydrogen and face each other across a gap.", "check_against_measurements": {"summary": "Barriers for holes were compared with 18 photoemission values from three groups, mostly of simple oxides on GaN. A change of insulator within one group's values was 0.63 eV off, against 1.03 eV for predicting no change, but among the metal oxides alone it was hardly better than predicting no change. Barriers for electrons failed the same check (1.6 eV off, no better than no change), and oxynitrides, the interface's own dipole and the other properties are unchecked.", "properties": {"barrier for holes": {"bar": "missed, with an error in a change of 0.63 eV, where 0.5 was allowed and predicting no change gives 1.03", "least_change_taken_as_resolved": "0.65 eV"}}, "failed": {"barrier for electrons": "an error in a change of 1.63 eV, against a bar of 0.50 and 1.60 for predicting no change"}}, "known_limit": "Against 12 measured cases on GaN and SiC, ten of this method's conduction edges were within about 0.8 eV, as often high as low. MgO's was about 3 eV too low, and that of an oxide of Al and Ti 1.5 eV too high. So a change in the barrier for electrons between insulators was no better than predicting none.", "caveats": ["By our own rule, a cell is partly crystallised if its cations' strongest Bragg peak is over half a perfect crystal's. Glassy ones have 0.15 to 0.4 of it, and some lie between.", "The hybrid's gaps of these glasses can miss those of real films by about 2 eV either way. Silica's is 9.9 eV against a measured 8.9 (Afanas'ev and Stesmans, 2000), and MgO's barriers on GaN are 2.3 eV for holes and 0.1 for electrons, against a measured 1.2 and 2.8 (Supardan and colleagues, 2019)."], "quench_ps": 13.8, "partly_crystallised": false, "strongest_bragg_peak_of_the_cations": 0.183, "barriers_ev": {"electrons": 4.003, "holes": -0.156}, "r2scan_gap_at_one_k_point_ev": 0.957, "largest_force_left_ev_angstrom": 0.547, "structure_from_learned_potential": {"lattice_angstrom": [[9.567, 5.524, 0.0], [-9.567, 5.524, 0.0], [0.0, 0.0, 48.543]], "sites_fractional": [["Ga", 0.9989, 0.5011, 0.5788], ["Ga", 0.1691, 0.8357, 0.5808], ["Ga", 0.0004, 0.0018, 0.571], ["Ga", 0.1648, 0.3371, 0.5769], ["Ga", 0.3335, 0.6682, 0.571], ["Ga", 0.3337, 0.1714, 0.5789], ["Ga", 0.5007, 0.5046, 0.5783], ["Ga", 0.6695, 0.8323, 0.579], ["Ga", 0.5028, 0.0014, 0.5783], ["Ga", 0.6675, 0.3403, 0.5779], ["Ga", 0.8396, 0.6686, 0.5781], ["Ga", 0.837, 0.1745, 0.5785], ["N", 0.1668, 0.6703, 0.565], ["N", 0.3343, 0.0029, 0.5661], ["N", 0.1674, 0.1698, 0.5644], ["N", 0.3339, 0.5018, 0.5636], ["N", 0.5043, 0.8344, 0.5649], ["N", 0.4979, 0.3362, 0.5648], ["N", 0.6708, 0.668, 0.565], ["N", 0.8324, 0.0027, 0.5653], ["N", 0.6673, 0.1709, 0.5655], ["N", 0.8356, 0.5021, 0.5642], ["N", 0.0052, 0.8367, 0.5647], ["N", 0.0006, 0.3374, 0.5639], ["Ga", 0.1646, 0.6669, 0.5241], ["Ga", 0.3332, 0.0003, 0.5253], ["Ga", 0.1688, 0.1685, 0.5236], ["Ga", 0.3339, 0.499, 0.5234], ["Ga", 0.5022, 0.8351, 0.5238], ["Ga", 0.5, 0.3336, 0.5247], ["Ga", 0.6672, 0.6664, 0.5248], ["Ga", 0.8316, 0.0005, 0.524], ["Ga", 0.6668, 0.1679, 0.5249], ["Ga", 0.8334, 0.4997, 0.5244], ["Ga", 0.0007, 0.8318, 0.5239], ["Ga", 0.9997, 0.3341, 0.5243], ["N", 0.0, 0.5, 0.5113], ["N", 0.1667, 0.8333, 0.5113], ["N", 0.0, 0.0, 0.5113], ["N", 0.1667, 0.3333, 0.5113], ["N", 0.3333, 0.6667, 0.5113], ["N", 0.3333, 0.1667, 0.5113], ["N", 0.5, 0.5, 0.5113], ["N", 0.6667, 0.8333, 0.5113], ["N", 0.5, 0.0, 0.5113], ["N", 0.6667, 0.3333, 0.5113], ["N", 0.8333, 0.6667, 0.5113], ["N", 0.8333, 0.1667, 0.5113], ["Ga", 0.0, 0.5, 0.471], ["Ga", 0.1667, 0.8333, 0.471], ["Ga", 0.0, 0.0, 0.471], ["Ga", 0.1667, 0.3333, 0.471], ["Ga", 0.3333, 0.6667, 0.471], ["Ga", 0.3333, 0.1667, 0.471], ["Ga", 0.5, 0.5, 0.471], ["Ga", 0.6667, 0.8333, 0.471], ["Ga", 0.5, 0.0, 0.471], ["Ga", 0.6667, 0.3333, 0.471], ["Ga", 0.8333, 0.6667, 0.471], ["Ga", 0.8333, 0.1667, 0.471], ["N", 0.1667, 0.6667, 0.4578], ["N", 0.3333, 1.0, 0.4578], ["N", 0.1667, 0.1667, 0.4578], ["N", 0.3333, 0.5, 0.4578], ["N", 0.5, 0.8333, 0.4578], ["N", 0.5, 0.3333, 0.4578], ["N", 0.6667, 0.6667, 0.4578], ["N", 0.8333, 1.0, 0.4578], ["N", 0.6667, 0.1667, 0.4578], ["N", 0.8333, 0.5, 0.4578], ["N", 0.0, 0.8333, 0.4578], ["N", 1.0, 0.3333, 0.4578], ["Ga", 0.1667, 0.6667, 0.4175], ["Ga", 0.3333, 1.0, 0.4175], ["Ga", 0.1667, 0.1667, 0.4175], ["Ga", 0.3333, 0.5, 0.4175], ["Ga", 0.5, 0.8333, 0.4175], ["Ga", 0.5, 0.3333, 0.4175], ["Ga", 0.6667, 0.6667, 0.4175], ["Ga", 0.8333, 1.0, 0.4175], ["Ga", 0.6667, 0.1667, 0.4175], ["Ga", 0.8333, 0.5, 0.4175], ["Ga", 0.0, 0.8333, 0.4175], ["Ga", 1.0, 0.3333, 0.4175], ["N", 0.0, 0.5, 0.4043], ["N", 0.1667, 0.8333, 0.4043], ["N", 0.0, 0.0, 0.4043], ["N", 0.1667, 0.3333, 0.4043], ["N", 0.3333, 0.6667, 0.4043], ["N", 0.3333, 0.1667, 0.4043], ["N", 0.5, 0.5, 0.4043], ["N", 0.6667, 0.8333, 0.4043], ["N", 0.5, 0.0, 0.4043], ["N", 0.6667, 0.3333, 0.4043], ["N", 0.8333, 0.6667, 0.4043], ["N", 0.8333, 0.1667, 0.4043], ["Ga", 0.0, 0.5, 0.364], ["Ga", 0.1667, 0.8333, 0.364], ["Ga", 0.0, 0.0, 0.364], ["Ga", 0.1667, 0.3333, 0.364], ["Ga", 0.3333, 0.6667, 0.364], ["Ga", 0.3333, 0.1667, 0.364], ["Ga", 0.5, 0.5, 0.364], ["Ga", 0.6667, 0.8333, 0.364], ["Ga", 0.5, 0.0, 0.364], ["Ga", 0.6667, 0.3333, 0.364], ["Ga", 0.8333, 0.6667, 0.364], ["Ga", 0.8333, 0.1667, 0.364], ["N", 0.1667, 0.6667, 0.3508], ["N", 0.3333, 1.0, 0.3508], ["N", 0.1667, 0.1667, 0.3508], ["N", 0.3333, 0.5, 0.3508], ["N", 0.5, 0.8333, 0.3508], ["N", 0.5, 0.3333, 0.3508], ["N", 0.6667, 0.6667, 0.3508], ["N", 0.8333, 1.0, 0.3508], ["N", 0.6667, 0.1667, 0.3508], ["N", 0.8333, 0.5, 0.3508], ["N", 0.0, 0.8333, 0.3508], ["N", 1.0, 0.3333, 0.3508], ["H", 0.3333, 1.0, 0.3298], ["H", 0.1667, 0.1667, 0.3298], ["H", 0.3333, 0.5, 0.3298], ["H", 0.5, 0.8333, 0.3298], ["H", 0.6667, 0.6667, 0.3298], ["H", 0.6667, 0.1667, 0.3298], ["H", 0.8333, 0.5, 0.3298], ["H", 0.0, 0.8333, 0.3298], ["H", 1.0, 0.3333, 0.3298], ["Ga", 0.9999, 0.4977, 0.0001], ["Ga", 0.1665, 0.8319, 0.9995], ["Ga", 0.9999, 0.9984, 0.0009], ["Ga", 0.1628, 0.3261, 0.003], ["Ga", 0.3313, 0.665, 0.0003], ["Ga", 0.3292, 0.1611, 0.9992], ["Ga", 0.4987, 0.4968, 0.0069], ["Ga", 0.666, 0.8307, 0.001], ["Ga", 0.4986, 0.9968, 0.0001], ["Ga", 0.6732, 0.3324, 0.999], ["Ga", 0.8284, 0.6675, 0.9981], ["Ga", 0.833, 0.1642, 0.0022], ["N", 0.1641, 0.664, 0.0132], ["N", 0.3338, 0.9997, 0.013], ["N", 0.1676, 0.1632, 0.0152], ["N", 0.331, 0.4966, 0.0134], ["N", 0.4989, 0.8292, 0.0134], ["N", 0.5012, 0.329, 0.0109], ["N", 0.6634, 0.6643, 0.0144], ["N", 0.8329, 0.9975, 0.0135], ["N", 0.6643, 0.1636, 0.0138], ["N", 0.8344, 0.5042, 0.0123], ["N", 0.9974, 0.8301, 0.0122], ["N", 0.9994, 0.3312, 0.0146], ["Ga", 0.1658, 0.6664, 0.0535], ["Ga", 0.3334, 0.9998, 0.0533], ["Ga", 0.1669, 0.1657, 0.0545], ["Ga", 0.3319, 0.5002, 0.0546], ["Ga", 0.5, 0.8331, 0.0536], ["Ga", 0.5003, 0.3304, 0.0537], ["Ga", 0.6684, 0.6681, 0.0546], ["Ga", 0.8339, 0.0001, 0.0539], ["Ga", 0.6659, 0.166, 0.0537], ["Ga", 0.8339, 0.5013, 0.0529], ["Ga", 0.9998, 0.8326, 0.053], ["Ga", 0.9996, 0.3334, 0.0544], ["N", 0.0, 0.5, 0.0667], ["N", 0.1667, 0.8333, 0.0667], ["N", 0.0, 0.0, 0.0667], ["N", 0.1667, 0.3333, 0.0667], ["N", 0.3333, 0.6667, 0.0667], ["N", 0.3333, 0.1667, 0.0667], ["N", 0.5, 0.5, 0.0667], ["N", 0.6667, 0.8333, 0.0667], ["N", 0.5, 0.0, 0.0667], ["N", 0.6667, 0.3333, 0.0667], ["N", 0.8333, 0.6667, 0.0667], ["N", 0.8333, 0.1667, 0.0667], ["Ga", 0.0, 0.5, 0.107], ["Ga", 0.1667, 0.8333, 0.107], ["Ga", 0.0, 0.0, 0.107], ["Ga", 0.1667, 0.3333, 0.107], ["Ga", 0.3333, 0.6667, 0.107], ["Ga", 0.3333, 0.1667, 0.107], ["Ga", 0.5, 0.5, 0.107], ["Ga", 0.6667, 0.8333, 0.107], ["Ga", 0.5, 0.0, 0.107], ["Ga", 0.6667, 0.3333, 0.107], ["Ga", 0.8333, 0.6667, 0.107], ["Ga", 0.8333, 0.1667, 0.107], ["N", 0.1667, 0.6667, 0.1202], ["N", 0.3333, 1.0, 0.1202], ["N", 0.1667, 0.1667, 0.1202], ["N", 0.3333, 0.5, 0.1202], ["N", 0.5, 0.8333, 0.1202], ["N", 0.5, 0.3333, 0.1202], ["N", 0.6667, 0.6667, 0.1202], ["N", 0.8333, 1.0, 0.1202], ["N", 0.6667, 0.1667, 0.1202], ["N", 0.8333, 0.5, 0.1202], ["N", 0.0, 0.8333, 0.1202], ["N", 1.0, 0.3333, 0.1202], ["Ga", 0.1667, 0.6667, 0.1605], ["Ga", 0.3333, 1.0, 0.1605], ["Ga", 0.1667, 0.1667, 0.1605], ["Ga", 0.3333, 0.5, 0.1605], ["Ga", 0.5, 0.8333, 0.1605], ["Ga", 0.5, 0.3333, 0.1605], ["Ga", 0.6667, 0.6667, 0.1605], ["Ga", 0.8333, 1.0, 0.1605], ["Ga", 0.6667, 0.1667, 0.1605], ["Ga", 0.8333, 0.5, 0.1605], ["Ga", 0.0, 0.8333, 0.1605], ["Ga", 1.0, 0.3333, 0.1605], ["N", 0.0, 0.5, 0.1737], ["N", 0.1667, 0.8333, 0.1737], ["N", 0.0, 0.0, 0.1737], ["N", 0.1667, 0.3333, 0.1737], ["N", 0.3333, 0.6667, 0.1737], ["N", 0.3333, 0.1667, 0.1737], ["N", 0.5, 0.5, 0.1737], ["N", 0.6667, 0.8333, 0.1737], ["N", 0.5, 0.0, 0.1737], ["N", 0.6667, 0.3333, 0.1737], ["N", 0.8333, 0.6667, 0.1737], ["N", 0.8333, 0.1667, 0.1737], ["Ga", 0.0, 0.5, 0.214], ["Ga", 0.1667, 0.8333, 0.214], ["Ga", 0.0, 0.0, 0.214], ["Ga", 0.1667, 0.3333, 0.214], ["Ga", 0.3333, 0.6667, 0.214], ["Ga", 0.3333, 0.1667, 0.214], ["Ga", 0.5, 0.5, 0.214], ["Ga", 0.6667, 0.8333, 0.214], ["Ga", 0.5, 0.0, 0.214], ["Ga", 0.6667, 0.3333, 0.214], ["Ga", 0.8333, 0.6667, 0.214], ["Ga", 0.8333, 0.1667, 0.214], ["N", 0.1667, 0.6667, 0.2272], ["N", 0.3333, 1.0, 0.2272], ["N", 0.1667, 0.1667, 0.2272], ["N", 0.3333, 0.5, 0.2272], ["N", 0.5, 0.8333, 0.2272], ["N", 0.5, 0.3333, 0.2272], ["N", 0.6667, 0.6667, 0.2272], ["N", 0.8333, 1.0, 0.2272], ["N", 0.6667, 0.1667, 0.2272], ["N", 0.8333, 0.5, 0.2272], ["N", 0.0, 0.8333, 0.2272], ["N", 1.0, 0.3333, 0.2272], ["H", 0.3333, 1.0, 0.2482], ["H", 0.1667, 0.1667, 0.2482], ["H", 0.3333, 0.5, 0.2482], ["H", 0.5, 0.8333, 0.2482], ["H", 0.6667, 0.6667, 0.2482], ["H", 0.6667, 0.1667, 0.2482], ["H", 0.8333, 0.5, 0.2482], ["H", 0.0, 0.8333, 0.2482], ["H", 1.0, 0.3333, 0.2482], ["O", 0.9808, 0.8628, 0.9124], ["B", 0.5597, 0.6477, 0.7046], ["O", 0.0951, 0.2325, 0.7762], ["O", 0.6836, 0.4742, 0.7362], ["O", 0.6682, 0.9315, 0.6566], ["O", 0.1677, 0.2952, 0.9645], ["Sc", 0.6036, 0.0044, 0.7586], ["B", 0.1732, 0.198, 0.7601], ["Sc", 0.7718, 0.353, 0.7513], ["O", 0.5329, 0.5664, 0.7605], ["B", 0.1112, 0.5369, 0.6923], ["B", 0.0085, 0.9908, 0.9], ["Sc", 0.3442, 0.7049, 0.7313], ["O", 0.9196, 0.7454, 0.7314], ["O", 0.0736, 0.5407, 0.6658], ["Sc", 0.6933, 0.5975, 0.6367], ["B", 0.5857, 0.9712, 0.8931], ["Sc", 0.2002, 0.727, 0.8777], ["O", 0.3114, 0.2579, 0.7603], ["Sc", 0.6359, 0.9147, 0.7009], ["Sc", 0.0697, 0.4198, 0.7673], ["Sc", 0.3528, 0.0145, 0.6336], ["B", 0.7668, 0.2386, 0.6881], ["O", 0.7504, 0.5995, 0.7964], ["O", 0.5451, 0.3955, 0.6538], ["Sc", 0.6829, 0.1064, 0.6417], ["B", 0.1604, 0.1656, 0.9613], ["O", 0.4715, 0.7003, 0.7007], ["O", 0.4514, 0.7772, 0.7721], ["O", 0.4228, 0.3121, 0.8841], ["O", 0.6937, 0.7445, 0.7134], ["O", 0.1339, 0.1033, 0.9092], ["O", 0.9879, 0.0024, 0.6972], ["O", 0.7468, 0.0044, 0.7332], ["Sc", 0.8034, 0.7739, 0.8845], ["O", 0.0835, 0.0809, 0.7421], ["O", 0.6812, 0.7198, 0.9215], ["B", 0.0786, 0.1028, 0.7137], ["O", 0.7614, 0.3909, 0.791], ["Sc", 0.2503, 0.3056, 0.8957], ["O", 0.5188, 0.416, 0.8399], ["O", 0.5175, 0.5119, 0.7002], ["O", 0.917, 0.5688, 0.822], ["O", 0.8178, 0.5891, 0.6683], ["B", 0.418, 0.3614, 0.8586], ["B", 0.9363, 0.6588, 0.843], ["O", 0.8233, 0.669, 0.8528], ["Sc", 0.1841, 0.4668, 0.9402], ["B", 0.3447, 0.7967, 0.7854], ["O", 0.6659, 0.3909, 0.6145], ["Sc", 0.4834, 0.6642, 0.8982], ["O", 0.8811, 0.2523, 0.758], ["B", 0.7039, 0.8459, 0.6434], ["O", 0.4797, 0.2633, 0.7067], ["O", 0.0091, 0.509, 0.6162], ["Sc", 0.8887, 0.7933, 0.6933], ["O", 0.0364, 0.0413, 0.9635], ["O", 0.7846, 0.3439, 0.7048], ["O", 0.0886, 0.4976, 0.8674], ["O", 0.1841, 0.4903, 0.8018], ["O", 0.8703, 0.6775, 0.6151], ["Sc", 0.5074, 0.8087, 0.8371], ["Sc", 0.1637, 0.9541, 0.9315], ["O", 0.1676, 0.2418, 0.7065], ["O", 0.6857, 0.8199, 0.8188], ["O", 0.5085, 0.8521, 0.914], ["O", 0.1939, 0.358, 0.6638], ["O", 0.5553, 0.9519, 0.8669], ["B", 0.0973, 0.4716, 0.8939], ["O", 0.6893, 0.8375, 0.9628], ["O", 0.3242, 0.1766, 0.6174], ["O", 0.2255, 0.9249, 0.7162], ["B", 0.8078, 0.5146, 0.8027], ["Sc", 0.3335, 0.8135, 0.9398], ["O", 0.6864, 0.0834, 0.9068], ["Sc", 0.2417, 0.506, 0.8395], ["O", 0.1506, 0.5905, 0.9124], ["B", 0.844, 0.3208, 0.9609], ["O", 0.2822, 0.1572, 0.9614], ["Sc", 0.6613, 0.4301, 0.6944], ["O", 0.8171, 0.8661, 0.7764], ["B", 0.5853, 0.3207, 0.637], ["B", 0.7211, 0.7422, 0.9483], ["O", 0.6919, 0.8164, 0.6158], ["B", 0.1555, 0.3379, 0.6907], ["Sc", 0.4665, 0.3887, 0.7365], ["O", 0.747, 0.7732, 0.6593], ["O", 0.5573, 0.1929, 0.6448], ["Sc", 0.6702, 0.0024, 0.9421], ["O", 0.4809, 0.9116, 0.724], ["O", 0.1635, 0.6508, 0.7094], ["O", 0.0806, 0.3517, 0.9058], ["O", 0.261, 0.8791, 0.9093], ["O", 0.3644, 0.8256, 0.8125], ["O", 0.6436, 0.1086, 0.6886], ["O", 0.0604, 0.7345, 0.8562], ["Sc", 0.8996, 0.0823, 0.7616], ["O", 0.4858, 0.5176, 0.6157], ["O", 0.2608, 0.5197, 0.749], ["Sc", 0.7431, 0.6701, 0.7559], ["O", 0.8251, 0.1841, 0.9634], ["O", 0.4987, 0.9713, 0.9627], ["O", 0.171, 0.3447, 0.6141], ["O", 0.9145, 0.9831, 0.8819], ["O", 0.246, 0.7839, 0.7667], ["O", 0.6131, 0.7027, 0.8683], ["Sc", 0.3819, 0.5636, 0.7823], ["Sc", 0.3337, 0.3533, 0.6361], ["O", 0.105, 0.4159, 0.7028], ["O", 0.286, 0.3631, 0.8556], ["Sc", 0.0085, 0.664, 0.6435], ["O", 0.9796, 0.5313, 0.7542], ["O", 0.5013, 0.9831, 0.6156], ["O", 0.0782, 0.8146, 0.6759], ["O", 0.9807, 0.433, 0.9631], ["O", 0.8539, 0.2532, 0.6664], ["O", 0.7307, 0.337, 0.9632], ["O", 0.3068, 0.645, 0.963], ["O", 0.1774, 0.837, 0.6186], ["O", 0.5759, 0.1584, 0.7485], ["O", 0.7848, 0.682, 0.9622], ["Sc", 0.0815, 0.7235, 0.74], ["B", 0.7439, 0.8946, 0.7958], ["O", 0.1897, 0.843, 0.9624], ["Sc", 0.4526, 0.0779, 0.7131], ["O", 0.8493, 0.1923, 0.6158], ["Sc", 0.6368, 0.6129, 0.8298], ["Sc", 0.0226, 0.3635, 0.6394], ["O", 0.3279, 0.9734, 0.6732], ["O", 0.3531, 0.6811, 0.8671], ["B", 0.2056, 0.9008, 0.6886], ["O", 0.7348, 0.0134, 0.7905], ["O", 0.4404, 0.6048, 0.8223], ["O", 0.3491, 0.4881, 0.9184]]}, "structure_after_r2scan": {"lattice_angstrom": [[9.567, 5.524, 0.0], [-9.567, 5.524, 0.0], [0.0, 0.0, 48.543]], "sites_fractional": [["Ga", 0.9997, 0.5003, 0.5801], ["Ga", 0.1702, 0.8358, 0.5814], ["Ga", 0.001, 0.0016, 0.5719], ["Ga", 0.1654, 0.3367, 0.5777], ["Ga", 0.3344, 0.6678, 0.5721], ["Ga", 0.335, 0.1705, 0.5792], ["Ga", 0.502, 0.5043, 0.5787], ["Ga", 0.6708, 0.8322, 0.5799], ["Ga", 0.5036, 0.0005, 0.579], ["Ga", 0.6681, 0.3395, 0.5783], ["Ga", 0.8404, 0.6679, 0.5786], ["Ga", 0.8373, 0.1738, 0.5796], ["N", 0.1674, 0.6696, 0.5655], ["N", 0.3356, 0.0024, 0.566], ["N", 0.1683, 0.1694, 0.5647], ["N", 0.3346, 0.5015, 0.5639], ["N", 0.5053, 0.8337, 0.5651], ["N", 0.499, 0.336, 0.5648], ["N", 0.6722, 0.6685, 0.5652], ["N", 0.8332, 0.0027, 0.5654], ["N", 0.668, 0.1702, 0.5658], ["N", 0.8369, 0.5012, 0.5645], ["N", 0.006, 0.8367, 0.5649], ["N", 0.001, 0.3368, 0.5644], ["Ga", 0.1646, 0.6667, 0.5247], ["Ga", 0.3334, 0.0003, 0.5257], ["Ga", 0.1688, 0.1685, 0.5241], ["Ga", 0.3339, 0.4991, 0.5239], ["Ga", 0.5022, 0.8349, 0.5243], ["Ga", 0.5001, 0.3336, 0.525], ["Ga", 0.6675, 0.6666, 0.5252], ["Ga", 0.8317, 0.0007, 0.5245], ["Ga", 0.667, 0.1679, 0.5254], ["Ga", 0.8337, 0.4996, 0.5249], ["Ga", 0.0008, 0.832, 0.5244], ["Ga", 0.9997, 0.3341, 0.5249], ["N", 0.0, 0.5, 0.5113], ["N", 0.1667, 0.8333, 0.5113], ["N", 0.0, 0.0, 0.5113], ["N", 0.1667, 0.3333, 0.5113], ["N", 0.3333, 0.6667, 0.5113], ["N", 0.3333, 0.1667, 0.5113], ["N", 0.5, 0.5, 0.5113], ["N", 0.6667, 0.8333, 0.5113], ["N", 0.5, 0.0, 0.5113], ["N", 0.6667, 0.3333, 0.5113], ["N", 0.8333, 0.6667, 0.5113], ["N", 0.8333, 0.1667, 0.5113], ["Ga", 0.0, 0.5, 0.471], ["Ga", 0.1667, 0.8333, 0.471], ["Ga", 0.0, 0.0, 0.471], ["Ga", 0.1667, 0.3333, 0.471], ["Ga", 0.3333, 0.6667, 0.471], ["Ga", 0.3333, 0.1667, 0.471], ["Ga", 0.5, 0.5, 0.471], ["Ga", 0.6667, 0.8333, 0.471], ["Ga", 0.5, 0.0, 0.471], ["Ga", 0.6667, 0.3333, 0.471], ["Ga", 0.8333, 0.6667, 0.471], ["Ga", 0.8333, 0.1667, 0.471], ["N", 0.1667, 0.6667, 0.4578], ["N", 0.3333, 1.0, 0.4578], ["N", 0.1667, 0.1667, 0.4578], ["N", 0.3333, 0.5, 0.4578], ["N", 0.5, 0.8333, 0.4578], ["N", 0.5, 0.3333, 0.4578], ["N", 0.6667, 0.6667, 0.4578], ["N", 0.8333, 1.0, 0.4578], ["N", 0.6667, 0.1667, 0.4578], ["N", 0.8333, 0.5, 0.4578], ["N", 0.0, 0.8333, 0.4578], ["N", 1.0, 0.3333, 0.4578], ["Ga", 0.1667, 0.6667, 0.4175], ["Ga", 0.3333, 1.0, 0.4175], ["Ga", 0.1667, 0.1667, 0.4175], ["Ga", 0.3333, 0.5, 0.4175], ["Ga", 0.5, 0.8333, 0.4175], ["Ga", 0.5, 0.3333, 0.4175], ["Ga", 0.6667, 0.6667, 0.4175], ["Ga", 0.8333, 1.0, 0.4175], ["Ga", 0.6667, 0.1667, 0.4175], ["Ga", 0.8333, 0.5, 0.4175], ["Ga", 0.0, 0.8333, 0.4175], ["Ga", 1.0, 0.3333, 0.4175], ["N", 0.0, 0.5, 0.4043], ["N", 0.1667, 0.8333, 0.4043], ["N", 0.0, 0.0, 0.4043], ["N", 0.1667, 0.3333, 0.4043], ["N", 0.3333, 0.6667, 0.4043], ["N", 0.3333, 0.1667, 0.4043], ["N", 0.5, 0.5, 0.4043], ["N", 0.6667, 0.8333, 0.4043], ["N", 0.5, 0.0, 0.4043], ["N", 0.6667, 0.3333, 0.4043], ["N", 0.8333, 0.6667, 0.4043], ["N", 0.8333, 0.1667, 0.4043], ["Ga", 0.0, 0.5, 0.364], ["Ga", 0.1667, 0.8333, 0.364], ["Ga", 0.0, 0.0, 0.364], ["Ga", 0.1667, 0.3333, 0.364], ["Ga", 0.3333, 0.6667, 0.364], ["Ga", 0.3333, 0.1667, 0.364], ["Ga", 0.5, 0.5, 0.364], ["Ga", 0.6667, 0.8333, 0.364], ["Ga", 0.5, 0.0, 0.364], ["Ga", 0.6667, 0.3333, 0.364], ["Ga", 0.8333, 0.6667, 0.364], ["Ga", 0.8333, 0.1667, 0.364], ["N", 0.1667, 0.6667, 0.3508], ["N", 0.3333, 1.0, 0.3508], ["N", 0.1667, 0.1667, 0.3508], ["N", 0.3333, 0.5, 0.3508], ["N", 0.5, 0.8333, 0.3508], ["N", 0.5, 0.3333, 0.3508], ["N", 0.6667, 0.6667, 0.3508], ["N", 0.8333, 1.0, 0.3508], ["N", 0.6667, 0.1667, 0.3508], ["N", 0.8333, 0.5, 0.3508], ["N", 0.0, 0.8333, 0.3508], ["N", 1.0, 0.3333, 0.3508], ["H", 0.3333, 1.0, 0.3298], ["H", 0.1667, 0.1667, 0.3298], ["H", 0.3333, 0.5, 0.3298], ["H", 0.5, 0.8333, 0.3298], ["H", 0.6667, 0.6667, 0.3298], ["H", 0.6667, 0.1667, 0.3298], ["H", 0.8333, 0.5, 0.3298], ["H", 0.0, 0.8333, 0.3298], ["H", 1.0, 0.3333, 0.3298], ["Ga", 0.9994, 0.4971, 0.9995], ["Ga", 0.1686, 0.8332, 0.9974], ["Ga", 0.9989, 0.9989, 0.0007], ["Ga", 0.1617, 0.3226, 0.0007], ["Ga", 0.3317, 0.6646, 0.0], ["Ga", 0.3229, 0.1589, 0.9973], ["Ga", 0.4982, 0.4967, 0.0059], ["Ga", 0.6651, 0.8304, 0.9995], ["Ga", 0.5012, 0.9962, 0.9976], ["Ga", 0.6719, 0.3316, 0.9984], ["Ga", 0.8295, 0.6674, 0.9984], ["Ga", 0.8328, 0.1628, 0.0004], ["N", 0.1638, 0.6648, 0.0125], ["N", 0.3358, 0.0003, 0.0116], ["N", 0.1669, 0.1633, 0.015], ["N", 0.3293, 0.4943, 0.0131], ["N", 0.4991, 0.8293, 0.013], ["N", 0.4989, 0.3274, 0.0102], ["N", 0.6631, 0.6644, 0.0141], ["N", 0.83, 0.9966, 0.0133], ["N", 0.665, 0.163, 0.013], ["N", 0.834, 0.5029, 0.0124], ["N", 1.0, 0.8307, 0.0119], ["N", 0.9992, 0.33, 0.0137], ["Ga", 0.1655, 0.6668, 0.0528], ["Ga", 0.334, 0.9999, 0.0522], ["Ga", 0.167, 0.1662, 0.054], ["Ga", 0.3312, 0.4995, 0.0539], ["Ga", 0.5003, 0.8337, 0.053], ["Ga", 0.4997, 0.3299, 0.053], ["Ga", 0.668, 0.6684, 0.0542], ["Ga", 0.8331, 0.0001, 0.0534], ["Ga", 0.6659, 0.1653, 0.0529], ["Ga", 0.8339, 0.501, 0.0527], ["Ga", 0.0008, 0.8329, 0.0525], ["Ga", 0.9996, 0.3328, 0.0535], ["N", 0.0, 0.5, 0.0667], ["N", 0.1667, 0.8333, 0.0667], ["N", 0.0, 0.0, 0.0667], ["N", 0.1667, 0.3333, 0.0667], ["N", 0.3333, 0.6667, 0.0667], ["N", 0.3333, 0.1667, 0.0667], ["N", 0.5, 0.5, 0.0667], ["N", 0.6667, 0.8333, 0.0667], ["N", 0.5, 0.0, 0.0667], ["N", 0.6667, 0.3333, 0.0667], ["N", 0.8333, 0.6667, 0.0667], ["N", 0.8333, 0.1667, 0.0667], ["Ga", 0.0, 0.5, 0.107], ["Ga", 0.1667, 0.8333, 0.107], ["Ga", 0.0, 0.0, 0.107], ["Ga", 0.1667, 0.3333, 0.107], ["Ga", 0.3333, 0.6667, 0.107], ["Ga", 0.3333, 0.1667, 0.107], ["Ga", 0.5, 0.5, 0.107], ["Ga", 0.6667, 0.8333, 0.107], ["Ga", 0.5, 0.0, 0.107], ["Ga", 0.6667, 0.3333, 0.107], ["Ga", 0.8333, 0.6667, 0.107], ["Ga", 0.8333, 0.1667, 0.107], ["N", 0.1667, 0.6667, 0.1202], ["N", 0.3333, 1.0, 0.1202], ["N", 0.1667, 0.1667, 0.1202], ["N", 0.3333, 0.5, 0.1202], ["N", 0.5, 0.8333, 0.1202], ["N", 0.5, 0.3333, 0.1202], ["N", 0.6667, 0.6667, 0.1202], ["N", 0.8333, 1.0, 0.1202], ["N", 0.6667, 0.1667, 0.1202], ["N", 0.8333, 0.5, 0.1202], ["N", 0.0, 0.8333, 0.1202], ["N", 1.0, 0.3333, 0.1202], ["Ga", 0.1667, 0.6667, 0.1605], ["Ga", 0.3333, 1.0, 0.1605], ["Ga", 0.1667, 0.1667, 0.1605], ["Ga", 0.3333, 0.5, 0.1605], ["Ga", 0.5, 0.8333, 0.1605], ["Ga", 0.5, 0.3333, 0.1605], ["Ga", 0.6667, 0.6667, 0.1605], ["Ga", 0.8333, 1.0, 0.1605], ["Ga", 0.6667, 0.1667, 0.1605], ["Ga", 0.8333, 0.5, 0.1605], ["Ga", 0.0, 0.8333, 0.1605], ["Ga", 1.0, 0.3333, 0.1605], ["N", 0.0, 0.5, 0.1737], ["N", 0.1667, 0.8333, 0.1737], ["N", 0.0, 0.0, 0.1737], ["N", 0.1667, 0.3333, 0.1737], ["N", 0.3333, 0.6667, 0.1737], ["N", 0.3333, 0.1667, 0.1737], ["N", 0.5, 0.5, 0.1737], ["N", 0.6667, 0.8333, 0.1737], ["N", 0.5, 0.0, 0.1737], ["N", 0.6667, 0.3333, 0.1737], ["N", 0.8333, 0.6667, 0.1737], ["N", 0.8333, 0.1667, 0.1737], ["Ga", 0.0, 0.5, 0.214], ["Ga", 0.1667, 0.8333, 0.214], ["Ga", 0.0, 0.0, 0.214], ["Ga", 0.1667, 0.3333, 0.214], ["Ga", 0.3333, 0.6667, 0.214], ["Ga", 0.3333, 0.1667, 0.214], ["Ga", 0.5, 0.5, 0.214], ["Ga", 0.6667, 0.8333, 0.214], ["Ga", 0.5, 0.0, 0.214], ["Ga", 0.6667, 0.3333, 0.214], ["Ga", 0.8333, 0.6667, 0.214], ["Ga", 0.8333, 0.1667, 0.214], ["N", 0.1667, 0.6667, 0.2272], ["N", 0.3333, 1.0, 0.2272], ["N", 0.1667, 0.1667, 0.2272], ["N", 0.3333, 0.5, 0.2272], ["N", 0.5, 0.8333, 0.2272], ["N", 0.5, 0.3333, 0.2272], ["N", 0.6667, 0.6667, 0.2272], ["N", 0.8333, 1.0, 0.2272], ["N", 0.6667, 0.1667, 0.2272], ["N", 0.8333, 0.5, 0.2272], ["N", 0.0, 0.8333, 0.2272], ["N", 1.0, 0.3333, 0.2272], ["H", 0.3333, 1.0, 0.2482], ["H", 0.1667, 0.1667, 0.2482], ["H", 0.3333, 0.5, 0.2482], ["H", 0.5, 0.8333, 0.2482], ["H", 0.6667, 0.6667, 0.2482], ["H", 0.6667, 0.1667, 0.2482], ["H", 0.8333, 0.5, 0.2482], ["H", 0.0, 0.8333, 0.2482], ["H", 1.0, 0.3333, 0.2482], ["O", 0.0079, 0.8925, 0.9124], ["B", 0.5626, 0.65, 0.7056], ["O", 0.0832, 0.2156, 0.7842], ["O", 0.674, 0.4706, 0.7377], ["O", 0.6705, 0.9238, 0.6589], ["O", 0.1595, 0.2947, 0.9627], ["Sc", 0.5941, 0.9989, 0.7622], ["B", 0.1722, 0.2109, 0.7663], ["Sc", 0.7712, 0.3537, 0.7513], ["O", 0.5197, 0.5753, 0.7578], ["B", 0.1348, 0.5517, 0.6941], ["B", 0.9909, 0.0076, 0.9133], ["Sc", 0.3504, 0.6959, 0.7382], ["O", 0.9191, 0.7485, 0.7331], ["O", 0.0855, 0.5468, 0.6679], ["Sc", 0.6994, 0.5967, 0.6379], ["B", 0.5518, 0.964, 0.8916], ["Sc", 0.2595, 0.7895, 0.8675], ["O", 0.3137, 0.2976, 0.7666], ["Sc", 0.6279, 0.9112, 0.7039], ["Sc", 0.0463, 0.4346, 0.7744], ["Sc", 0.3545, 0.0123, 0.6351], ["B", 0.7646, 0.2344, 0.6894], ["O", 0.7466, 0.5878, 0.7978], ["O", 0.5441, 0.3905, 0.654], ["Sc", 0.6847, 0.0997, 0.6435], ["B", 0.1372, 0.1557, 0.9547], ["O", 0.4687, 0.6962, 0.7048], ["O", 0.4469, 0.7949, 0.7792], ["O", 0.3824, 0.2634, 0.8853], ["O", 0.6987, 0.7507, 0.7119], ["O", 0.1163, 0.1337, 0.9229], ["O", 0.0094, 0.0261, 0.7004], ["O", 0.7385, 0.0015, 0.7358], ["Sc", 0.8149, 0.7924, 0.8874], ["O", 0.1006, 0.1054, 0.7453], ["O", 0.6872, 0.7081, 0.9215], ["B", 0.103, 0.1253, 0.7169], ["O", 0.8264, 0.4217, 0.7919], ["Sc", 0.2412, 0.3107, 0.8977], ["O", 0.5311, 0.4222, 0.849], ["O", 0.5239, 0.5162, 0.6993], ["O", 0.9479, 0.6134, 0.8221], ["O", 0.8174, 0.5763, 0.6674], ["B", 0.4114, 0.3482, 0.8627], ["B", 0.9672, 0.7027, 0.8436], ["O", 0.8483, 0.6989, 0.8549], ["Sc", 0.1852, 0.4734, 0.9402], ["B", 0.3242, 0.7772, 0.7923], ["O", 0.6649, 0.3878, 0.6146], ["Sc", 0.4916, 0.6585, 0.8989], ["O", 0.887, 0.2582, 0.7584], ["B", 0.7162, 0.8489, 0.6445], ["O", 0.4772, 0.2618, 0.7079], ["O", 0.0131, 0.5072, 0.6174], ["Sc", 0.9023, 0.8164, 0.6965], ["O", 0.0133, 0.0376, 0.9646], ["O", 0.7787, 0.3389, 0.7058], ["O", 0.1149, 0.5595, 0.8676], ["O", 0.1772, 0.4738, 0.8064], ["O", 0.8727, 0.6737, 0.6152], ["Sc", 0.5141, 0.7939, 0.8375], ["Sc", 0.1985, 0.9754, 0.9299], ["O", 0.2023, 0.2612, 0.7087], ["O", 0.6948, 0.8178, 0.8199], ["O", 0.5136, 0.8467, 0.9119], ["O", 0.1975, 0.3525, 0.6644], ["O", 0.4963, 0.9361, 0.8662], ["B", 0.1266, 0.5235, 0.8934], ["O", 0.6865, 0.8298, 0.9614], ["O", 0.3284, 0.1759, 0.6174], ["O", 0.2255, 0.9314, 0.7176], ["B", 0.8377, 0.5363, 0.804], ["Sc", 0.3363, 0.8073, 0.937], ["O", 0.6493, 0.0833, 0.9035], ["Sc", 0.2474, 0.5128, 0.8427], ["O", 0.1888, 0.6258, 0.9142], ["B", 0.8433, 0.3235, 0.96], ["O", 0.2663, 0.145, 0.9605], ["Sc", 0.6619, 0.4301, 0.6954], ["O", 0.8128, 0.8632, 0.7761], ["B", 0.5869, 0.3173, 0.6374], ["B", 0.7229, 0.7364, 0.9486], ["O", 0.6981, 0.8232, 0.6165], ["B", 0.1792, 0.3499, 0.6921], ["Sc", 0.4581, 0.3905, 0.7353], ["O", 0.7757, 0.7848, 0.6583], ["O", 0.562, 0.1905, 0.6451], ["Sc", 0.6841, 0.0082, 0.9363], ["O", 0.4724, 0.9067, 0.7276], ["O", 0.1868, 0.6656, 0.7111], ["O", 0.0963, 0.3905, 0.9017], ["O", 0.2923, 0.906, 0.907], ["O", 0.3279, 0.7805, 0.821], ["O", 0.6419, 0.1037, 0.6897], ["O", 0.0949, 0.792, 0.8543], ["Sc", 0.899, 0.0864, 0.7634], ["O", 0.4892, 0.5182, 0.6158], ["O", 0.2402, 0.5126, 0.7554], ["Sc", 0.7359, 0.6665, 0.7574], ["O", 0.8258, 0.1868, 0.9613], ["O", 0.5127, 0.9686, 0.9606], ["O", 0.1738, 0.3446, 0.6146], ["O", 0.8763, 0.999, 0.9024], ["O", 0.2224, 0.7581, 0.7735], ["O", 0.6326, 0.7253, 0.8687], ["Sc", 0.3537, 0.4967, 0.7853], ["Sc", 0.3385, 0.3526, 0.6367], ["O", 0.1387, 0.4348, 0.704], ["O", 0.2923, 0.3697, 0.8582], ["Sc", 0.009, 0.6613, 0.6459], ["O", 0.9747, 0.5316, 0.7491], ["O", 0.5019, 0.9796, 0.6161], ["O", 0.0787, 0.8165, 0.6775], ["O", 0.9804, 0.4368, 0.9622], ["O", 0.8539, 0.251, 0.6678], ["O", 0.7302, 0.3392, 0.9627], ["O", 0.311, 0.6451, 0.9632], ["O", 0.1809, 0.8402, 0.6188], ["O", 0.5761, 0.1593, 0.7506], ["O", 0.7871, 0.6772, 0.9625], ["Sc", 0.0866, 0.7276, 0.7413], ["B", 0.7458, 0.8927, 0.7965], ["O", 0.1984, 0.8483, 0.9601], ["Sc", 0.4532, 0.0756, 0.7152], ["O", 0.8486, 0.1892, 0.6167], ["Sc", 0.6473, 0.6112, 0.8329], ["Sc", 0.0274, 0.3647, 0.6417], ["O", 0.3293, 0.9686, 0.6745], ["O", 0.3754, 0.6733, 0.8688], ["B", 0.2074, 0.9012, 0.6901], ["O", 0.7358, 0.0123, 0.7924], ["O", 0.4475, 0.5934, 0.8219], ["O", 0.3533, 0.4824, 0.9199]]}, "definitions": "The barrier for holes is the channel's valence edge less the insulator's, and that for electrons is the insulator's conduction edge less the channel's. By our own rule, the glass's valence edge passes over one filled level for every 20 anions, which in oxides usually puts it 0.2 to 0.7 eV under the highest, and with nitrogen can put it further. Its conduction edge passes over up to as many empty levels that are spread over fewer than ten atoms.", "run_times": ["r²SCAN and HSE06 on the channel's crystal (4 atoms): 11 s on 16 vCPUs (Intel Xeon).", "melt, quench and vibrations of the glass with PET-MAD, 6 runs (115 atoms): 1,455 to 3,035 s each on 4 vCPUs (AMD EPYC, Intel Xeon).", "r²SCAN relaxation of the glass in the DFT code, 6 runs (115 atoms): 181 to 1,124 s each on 16 vCPUs (AMD EPYC, Intel Xeon).", "levels of the glass in the DFT code, once with HSE06 and twice with dielectric-dependent PBE0, 6 runs (115 atoms): 339 to 747 s each on 16 vCPUs (AMD EPYC, Intel Xeon).", "melt and quench of the insulator on the channel with PET-MAD, 10 runs (302 atoms): 718 to 1,752 s each on 16 vCPUs (AMD EPYC, Intel Xeon).", "r²SCAN relaxation of the stack in the DFT code, 10 runs (392 atoms): 630 to 1,550 s each on 16 vCPUs (Intel Xeon)."]}